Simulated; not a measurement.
{"formula": "Y", "space_group": "P6_3/mmc", "property": "the elastic constants, and the bulk, shear and Young's moduli", "method": {"name": "small strains, starting from the crystal as relaxed in LAK", "program": "VASP 6.6.1", "run_in": "LAK", "as_run": ["VASP strained the relaxed crystal, in LAK."], "in_general": "The cell is strained slightly along each independent direction, its atoms are relaxed, and the elastic constants are read from the stresses, in the ground state's own method and magnetic order. The moduli are Hill's means for a dense polycrystal at 0 K. They say how a perfect crystal gives at first, and nothing of when it yields or breaks. Our DFT code, VASP or ABINIT gives the forces and stresses, and our own scripts fit the constants to them. Outside our DFT code they also relax the atoms, and they correct VASP's stress for its cutoff."}, "notes": ["VASP strained the relaxed crystal, in LAK."], "values": {"bulk_modulus_in_GPa": 43, "shear_modulus_in_GPa": 29, "Young's_modulus_in_GPa": 72}, "structure": {"cell": {"a": 3.689, "c": 5.976}, "sites": [["Y", "2c", "1/3", "2/3", 0.25]], "relaxed_in": "LAK", "starting_structure": "a measured one from the Crystallography Open Database"}, "notes_on_the_results": {"notes": ["Elastic constants in GPa (atoms relaxed under strains of about 2%, x along a and y in the plane of a and b): C₁₁ = 83.2, C₁₂ = 30.6, C₁₃ = 15.5, C₃₃ = 96.5, C₄₄ = 27.6.", "A polycrystal, by Hill's mean: bulk modulus 42.9 GPa, shear modulus 29.3 GPa, Young's modulus 71.6 GPa, Poisson's ratio 0.22."]}, "run_times": {"this_calculation": ["The learned potential PET-OMat, finite-difference Hessian to precondition DFT's relaxation, 5 runs (2 atoms): 1 to 11 s each on 4 vCPUs (AMD EPYC), summing to 24 s.", "VASP, LAK relaxation in a fixed cell for the elastic constants, 3 runs (2 atoms, 6,776 k-points, spin-polarised, 1 step): 4.1 to 5.7 min each on 16 vCPUs, summing to 14 min.", "VASP, LAK relaxation in a fixed cell for the elastic constants, 2 runs (2 atoms, 6,776 k-points, spin-polarised, 3 steps): 33 to 37 min each on 32 vCPUs (AMD EPYC).", "Together these used 41 vCPU-hours."]}}